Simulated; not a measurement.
{"material": "A free film of non-polar orthorhombic (Pbcn) HfO2 with (011) faces, 8 layers of cations thick, at its crystal's own lattice, with 3 × (H2O taken up) on each face of the cell", "series": ["A free film of non-polar orthorhombic (Pbcn) HfO2 with (011) faces, 8 layers of cations thick, at its crystal's own lattice, with both faces ended alike. What changes is the ending.", "A free film of HfO2 with faces that come from the fluorite cube's {110}, 8 layers of cations thick, at its crystal's own lattice, with 3 × (H2O taken up) on each face of the cell. What changes is the phase and its face.", "A free film of non-polar orthorhombic (Pbcn) HfO2 with (011) faces, 8 layers of cations thick, at its crystal's own lattice, with n × (H2O taken up) on each face of the cell. What changes is the number n.", "A free film of a compound in the phase non-polar orthorhombic (Pbcn) with (011) faces, 8 layers of cations thick, at its crystal's own lattice, with 3 × (H2O taken up) on each face of the cell. What changes is the compound."], "method": "Plane-wave PAW DFT in VASP 6.6.1, with static nuclei and a 600 eV cutoff, on a neutral periodic film of Hf16O38H12 with 14 Å of vacuum and a dipole correction. It was cut from the crystal's r²SCAN+rVV10 structure (indexed on a cell of 4.899, 5.708 and 5.204 Å at 90.0°, 90.0° and 90.0°), with a face of 4.899 × 7.725 Å at 90.0°. Energies are on a 2×1 k-mesh that is shifted off Γ. Levels are on a 2×2 one with Γ, which can miss a band's edge, and so are HSE06's energies, as differences from r²SCAN+rVV10's. One-shot HSE06 is HSE06's energy and levels on r²SCAN+rVV10's orbitals, without self-consistency. There is no vibrational energy, substrate or electrode. The learned potential PET-MAD, with an electrostatic term of ours, relaxed 1803 arrangements of a face on 3 cuts of the crystal, with the inside held, and then 96 whole films. It also relaxed 9 starts made from the forms that like films take at another thickness or strain, in a smaller cell or in a like compound. With steps from PET-MAD, r²SCAN+rVV10 relaxed 5 structures, and this is the lowest that keeps the phase. The others ended +0.09, +0.28, +0.31 and +0.35 eV from it. No larger cell was searched, and no other phase unless this film or a like one fell into it. Every atom was free, with no symmetry. The other functionals' values are single points on that structure and on its crystal's. By our own marks, a film keeps its phase if at most a twentieth of its middle layers' bonds break, as few are new, and as vectors they lie within 0.35 Å of the crystal's on average. A bond that moves by over 1.2 Å counts as broken.", "known_errors": ["r²SCAN+rVV10's adsorption energies of water, with no vibrations, against 10 heats measured on oxides' powders: 39% off on average (our mark is 25%), and 10 are too large in size; the changes between them are 59% off (mark 50%), and 26 of 33 go the right way. This missed our marks.", "r²SCAN+rVV10's adsorption energies of water and ammonia, with no vibrations, against 6 from thermal desorption off single faces of TiO2 and MgO: 24% off on average (our mark is 25%), and 5 are too large in size; the changes between them are 40% off (mark 50%), and 6 of 6 go the right way. This met our marks.", "r²SCAN+rVV10's surface energies with water, against 7 measured on powders: 62% off on average (our mark is 25%), and 0 are too large in size; the changes between them are 92% off (mark 50%), and 13 of 17 go the right way. This missed our marks.", "The crystals' ionisation energies in HSE06, one-shot or self-consistent, against 9 from photoemission on oxides and GaN: 7% off on average (our mark is 10%), and 3 are too large in size; the changes between them are 71% off (mark 50%), and 24 of 27 go the right way. This missed our marks.", "A search with twice the effort, from another seed, found a lower form, by over 0.02 J/m², in 3 of 34 films with an ending or moved ions that keep their phase. The largest gain was 0.09 J/m², or 8% of their mean surface energy.", "The records give the forms so found, but a film with no such start may have missed as much.", "With hydrogen on the faces, the levels depend on which of several nearly tied arrangements is lowest. In 33 of our first 94 watered films with several forms, those within 0.1 eV of each other differed by over 0.5 eV in the vacuum's step, and by up to 1.9 eV, or 30% of an ionisation energy.", "In PBEsol, Quantum ESPRESSO's energies for each area differ from VASP's by 1.1% on average, in 82 of our bare films.", "On average over the 348 of our bare HfO2 films that had both, one-shot HSE06 differs from self-consistent HSE06 by 0.3% in the energy for each area, +0.05 eV (+0.6%) in the ionisation energy and +0.13 eV (+2.5%) in the gap.", "Another code, our DFT code, with its own PAW files, puts the polar, antipolar and tetragonal crystals' r²SCAN+rVV10 energies over the monoclinic's within 2.1 meV per cation of VASP's, and within 3.5%."], "thickness_at_the_crystal's_density_nm": 1.54, "r²SCAN+rVV10_phase": "Of the 66 bonds that its middle has as cut, it has broken 0, and it has made 0 new. As vectors they lie 0.03 Å from the crystal's. The coordination there is 5.9. So it keeps its phase.", "energies": {"about": "The film's energy over that of its crystal and the gases, for the area of its two faces, so it's their mean. The cell takes up 6 H2O, as free molecules at 0 K.", "surface_energy_J_per_m2": {"r²SCAN+rVV10": -0.173, "r²SCAN": -0.211, "PBEsol": -0.282, "LDA": -0.576, "one-shot HSE06": -0.101}, "the_compound's_usual_phase": "monoclinic (P2₁/c)", "the_film's_energy_over_that_phase's_crystal_and_the_gases_meV_per_cation": {"r²SCAN+rVV10": 69.3, "r²SCAN": 30.3, "PBEsol": 49.7, "LDA": 14.9, "one-shot HSE06": 35.6}, "its_own_crystal's_part_of_that_meV_per_cation": {"r²SCAN+rVV10": 120.4, "r²SCAN": 92.7, "PBEsol": 133.1, "LDA": 184.9, "one-shot HSE06": 65.4}, "coverage": "7.93 × (H2O taken up) per nm²", "energy_of_the_change_from_the_bare_film_eV": {"for": "each (H2O taken up)", "r²SCAN+rVV10": -1.769, "r²SCAN": -1.629, "PBEsol": -1.56, "LDA": -1.935, "one-shot HSE06": -1.428, "methods_agree_on_the_sign": "yes"}}, "r²SCAN+rVV10_stress": {"about": "The film's stress beyond its crystal's, as the mean of its two faces. It's positive where a face would shrink, and x is along the cell's first axis.", "surface_stress_N_per_m": {"xx": 1.01, "yy": 0.04, "xy": -0.05}}, "levels_eV": {"the_top's_vacuum_over_the_bottom's": {"r²SCAN+rVV10": -0.01, "r²SCAN": -0.01, "PBEsol": -0.01, "LDA": -0.01}, "about_the_edges": "Against the vacuum beside each face. The film's own edges are its last filled and first empty levels, wherever in the film they lie. The crystal's edges are those of the bulk, placed by the mean potential at the middle layers' cations, so they leave out surface states and confinement.", "the_film's_own_edges": {"r²SCAN+rVV10": {"top": {"ionisation_energy": 7.39, "electron_affinity": 2.03}, "bottom": {"ionisation_energy": 7.4, "electron_affinity": 2.04}, "gap": 5.36}, "one-shot HSE06": {"top": {"ionisation_energy": 8.16, "electron_affinity": 1.56}, "bottom": {"ionisation_energy": 8.17, "electron_affinity": 1.56}, "gap": 6.6}}, "the_crystal's_edges": {"r²SCAN+rVV10": {"top": {"ionisation_energy": 7.42, "electron_affinity": 2.03}, "bottom": {"ionisation_energy": 7.43, "electron_affinity": 2.04}, "gap": 5.38}, "one-shot HSE06": {"top": {"ionisation_energy": 8.16, "electron_affinity": 1.56}, "bottom": {"ionisation_energy": 8.17, "electron_affinity": 1.57}, "gap": 6.6}}, "change_in_the_crystal's_ionisation_energy_from_the_bare_film_as_the_faces'_mean": {"r²SCAN+rVV10": -0.6, "one-shot HSE06": -0.6, "methods_agree_on_the_sign": "yes"}}, "r²SCAN+rVV10_structure": {"about": "Coordinations are Hoppe's effective ones, with their weighted bond lengths. An anion's charge is Bader's, with its hydrogens'. A face's anions are those down to 1.2 Å under its outer layer of cations. As cut, each layer has cations at more than one height, and the spacings are between the layers' mean heights, not between single planes.", "space_group_within_0.05_A": "P-1", "its_cut_leaves_two_like_faces": true, "the_crystal": {"coordination": 5.9, "bond_A": 2.081, "bader_charge_e": 2.67, "anions": ["8 O on 3 cations at 2.09 Å, -1.33 e"]}, "layers_of_cations_from_the_top": {"coordination": [5.8, 5.8, 5.9, 5.9, 5.9, 5.9, 5.8, 5.8], "bond_A": [2.08, 2.08, 2.083, 2.081, 2.081, 2.083, 2.08, 2.08], "bader_charge_e": [2.68, 2.66, 2.66, 2.67, 2.67, 2.66, 2.66, 2.68]}, "spacings_between_them_A": [1.939, 1.928, 1.92, 1.929, 1.92, 1.929, 1.938], "their_changes_from_the_crystal's_percent": [0.8, 0.3, -0.1, 0.3, -0.1, 0.3, 0.8], "each_face's_anions_and_any_foreign_ones_inside": {"top": ["1 O on 2 cations at 1.98 Å, -1.28 e", "2 O on 3 cations at 2.10 Å, -1.34 e", "2 OH on 1 cation at 2.06 Å, -0.68 e", "2 OH on 2 cations at 2.15 Å, -0.69 e", "1 OH2 on 1 cation at 2.17 Å, +0.02 e"], "bottom": ["1 O on 2 cations at 1.98 Å, -1.28 e", "2 O on 3 cations at 2.10 Å, -1.34 e", "2 OH on 1 cation at 2.06 Å, -0.68 e", "2 OH on 2 cations at 2.15 Å, -0.69 e", "1 OH2 on 1 cation at 2.16 Å, +0.02 e"]}, "cell_A": [[4.899, 0.0, 0.0], [0.0, 7.725, 0.0], [0.0, 0.0, 31.7]], "fractional_positions": {"H": "0.0354 0.0805 0.7798; 0.1841 0.2714 0.7763; 0.8477 0.8382 0.7756; 0.2283 0.5769 0.7539; 0.5688 0.3746 0.7422; 0.5866 0.6345 0.7097; 0.4131 0.9184 0.2902; 0.4310 0.1782 0.2578; 0.7714 0.9759 0.2461; 0.1516 0.7143 0.2244; 0.8153 0.2812 0.2237; 0.9642 0.4721 0.2202", "O": "0.2157 0.1454 0.7791; 0.7811 0.9549 0.7736; 0.2424 0.4573 0.7454; 0.7136 0.2880 0.7362; 0.2668 0.8403 0.7224; 0.7818 0.6251 0.7053; 0.2644 0.1819 0.6860; 0.7285 0.9985 0.6793; 0.2229 0.5705 0.6599; 0.7274 0.3477 0.6445; 0.2351 0.9158 0.6242; 0.7773 0.7306 0.6180; 0.2785 0.2999 0.5990; 0.7777 0.0731 0.5835; 0.2748 0.6417 0.5642; 0.7275 0.4573 0.5574; 0.2250 0.0271 0.5382; 0.7258 0.7997 0.5222; 0.2266 0.3686 0.5032; 0.7732 0.1842 0.4968; 0.2741 0.7530 0.4778; 0.7750 0.5258 0.4618; 0.2723 0.0954 0.4426; 0.7251 0.9110 0.4358; 0.2223 0.4797 0.4165; 0.7213 0.2529 0.4010; 0.2226 0.8222 0.3820; 0.7648 0.6370 0.3758; 0.2724 0.2051 0.3555; 0.7770 0.9823 0.3401; 0.2712 0.5543 0.3207; 0.7353 0.3709 0.3140; 0.2179 0.9277 0.2946; 0.7329 0.7125 0.2775; 0.2861 0.2648 0.2638; 0.7572 0.0955 0.2546; 0.2183 0.5977 0.2263; 0.7838 0.4072 0.2209", "Hf": "0.4985 0.0439 0.7328; 0.0059 0.3820 0.6931; 0.0205 0.8081 0.6731; 0.5039 0.1168 0.6306; 0.5040 0.5346 0.6128; 0.0002 0.8383 0.5693; 0.0021 0.2606 0.5521; 0.5001 0.5652 0.5088; 0.4998 0.9875 0.4912; 0.9977 0.2922 0.4479; 0.9998 0.7145 0.4307; 0.4959 0.0182 0.3873; 0.4959 0.4360 0.3694; 0.9793 0.7448 0.3269; 0.9939 0.1708 0.3069; 0.5012 0.5090 0.2671"}}, "notes_on_the_results": {"doubts": ["The bare film that its change counts from lies on another cut of the crystal, so that change includes rearranging the film from one cut to the other."]}, "run_times": ["a crystal's r²SCAN+rVV10 relaxation in VASP, with steps from PET-MAD, 2 runs (12 atoms): 415 to 473 s each on 16 vCPUs (AMD EPYC).", "a search of the faces with the learned potential PET-MAD, 9 runs (48 to 66 atoms): 201 to 1,149 s each on 16 vCPUs (AMD EPYC, Intel Xeon).", "a film's r²SCAN+rVV10 relaxation in VASP, with steps from PET-MAD, 9 runs (48 to 66 atoms): 292 to 2,219 s each on 16 vCPUs (AMD EPYC, Intel Xeon).", "relaxations with the learned potential PET-MAD, 8 runs (48 to 66 atoms): 28 to 86 s each on 8 vCPUs (AMD EPYC, Intel Xeon).", "a film's single points in VASP, in r²SCAN+rVV10, r²SCAN, PBEsol and the LDA, with Bader's charges by critic2, 2 runs (48 to 66 atoms): 553 to 752 s each on 16 vCPUs (AMD EPYC, Intel Xeon).", "a film's one-shot HSE06 single point in VASP, after one in r²SCAN+rVV10, 2 runs (48 to 66 atoms): 596 to 1,388 s each on 16 vCPUs (AMD EPYC).", "a crystal's single points in VASP, in r²SCAN+rVV10, r²SCAN, PBEsol and the LDA, with Bader's charges by critic2 (12 atoms): 131 s on 8 vCPUs (Intel Xeon).", "a crystal's one-shot HSE06 single point in VASP, after one in r²SCAN+rVV10, 3 runs (12 atoms): 89 to 192 s each on 8 vCPUs (AMD EPYC, Intel Xeon).", "a crystal's single points in VASP, in r²SCAN+rVV10, r²SCAN, PBEsol and the LDA, with Bader's charges by critic2, 2 runs (12 atoms): 176 to 228 s each on 16 vCPUs (AMD EPYC).", "a film's HSE06 single point in VASP, after one in r²SCAN+rVV10 (48 atoms): 6,754 s on 32 vCPUs (Intel Xeon).", "a crystal's HSE06 single point in VASP, after one in r²SCAN+rVV10 (12 atoms): 507 s on 16 vCPUs (Intel Xeon).", "a molecule's r²SCAN+rVV10 relaxation in VASP, and its single points in the other functionals (3 atoms): 457 s on 16 vCPUs (AMD EPYC)."]}